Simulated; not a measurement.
{"formula": "Na2BeGeS4", "space_group": "I-4", "property": "relaxed structure and formation energy", "method": {"name": "r²SCAN", "program": "dft", "known_error": "On compounds other than oxides and halides in our tests, it missed measured formation enthalpies by 0.06 eV per atom and volumes by 1.6% on average. Its competing phases and elements may have used any of our builds. Put on one zero, their energies agreed within 0.13 meV per atom in nine of ten, but about one magnetic run in fifty ended in another state."}, "notes": ["A learned potential took the relaxation's first steps, and DFT finished it. No distortion of lower symmetry was looked for, except any that an order of spins or orbitals brings, so the crystal may be unstable against one.", "The hull is built from a list of measured and predicted phases of these elements, in the same method. Most of those were relaxed by a learned potential and then loosely by DFT, which in a few left the potential's cell as it was.", "A label such as Na1 counts that element's sites, in the structure's order.", "The formation energy is relative to bcc Na, hcp Be, diamond Ge and orthorhombic S₈.", "Our list of phases has no other structure of this formula, so none was compared.", "The gap in r²SCAN is typically 20 to 30% too narrow, by our tests."], "values": {"formation_energy_eV_per_atom": -1.038, "energy_above_hull_meV_per_atom": 18, "cohesive_energy_eV_per_atom": 3.74, "band_gap_eV": 3.32, "gap_is_direct": false, "least_direct_gap_eV": 3.55, "density_g_per_cm3": 2.56, "volume_Å3_per_atom": 20.71, "magnetic_order": "none", "dimensions_of_bonding": 3, "is_polar": false, "nearest_neighbours_Å": {"Be–S": 2.12, "Ge–S": 2.23, "Na–S": 2.76}, "neighbours": {"Na1": "4 S at 2.76 Å [NaS₄, with angles of 97 and 138°]", "Na2": "4 S at 2.81 Å [NaS₄, with angles of 100 and 131°]", "Be": "4 S at 2.12 Å [BeS₄ tetrahedron, angles 102 to 125°]", "Ge": "4 S at 2.23 Å [GeS₄ tetrahedron, angles 106 to 117°]", "S": "1 Be at 2.12 Å, 1 Ge at 2.23 Å and 2 Na at 2.76 and 2.81 Å"}, "shortest_distances_of_other_pairs_Å": {"Na–Na": 3.78, "Na–Be": 3.78, "Na–Ge": 3.78, "Be–Ge": 3.78}, "lowest_mixture_of_other_formulas": [{"formula": "Na2GeS3", "space_group": "P2_1/c", "share_of_atoms": 0.75, "formation_energy_eV_per_atom": -1.001, "structure_is_from": "the Materials Project"}, {"formula": "BeS", "space_group": "F-43m", "share_of_atoms": 0.25, "formation_energy_eV_per_atom": -1.222, "structure_is_from": "the Materials Project"}], "energy_above_that_mixture_meV_per_atom": 18}, "structure": {"cell": {"a": 6.226, "c": 8.548}, "sites": [["Na", "2a", 0, 0, 0], ["Na", "2c", 0, 0.5, 0.25], ["Be", "2b", 0, 0, 0.5], ["Ge", "2d", 0, 0.5, 0.75], ["S", "8g", 0.1717, 0.2476, 0.6147]], "relaxed_in": "r²SCAN", "before_relaxation": {"source": "a calculated one from the Alexandria database", "space_group": "I-4", "cell": {"a": 6.253, "c": 8.658}, "sites": [["Na", "2a", 0, 0, 0], ["Na", "2c", 0, 0.5, 0.25], ["Be", "2b", 0, 0, 0.5], ["Ge", "2d", 0, 0.5, 0.75], ["S", "8g", 0.1711, 0.2457, 0.6143]]}}, "notes_on_the_results": {"notes": ["Through its 4 S, each Na shares corners with 4 Na (Na–S–Na 85°), 4 Be and 4 Ge. Through its 4 S, Be shares corners with 8 Na and 4 Ge. Through its 4 S, Ge shares corners with 8 Na and 4 Be.", "No moments survive from a start with parallel spins.", "The band gap is indirect, from Γ to the zone-boundary point k = (0, 0, 1). The least direct gap lies at Γ. Here k is in the reciprocal axes of the conventional cell."]}, "run_times": {"relaxation_and_ground_state": ["The learned potential PET-MAD, first guess at the structure, which DFT may not use (8 atoms): 12 s on 4 vCPUs (Intel Xeon).", "r²SCAN single point, 2 runs (8 atoms): 6 s (4×4×4 k-mesh, spin-polarised) and 6 s (6×6×6 k-mesh) on 4 vCPUs (AMD EPYC).", "r²SCAN relaxation (8 atoms, 4×4×4 k-mesh, 5 steps): 6 s on 4 vCPUs (AMD EPYC).", "r²SCAN single point with band energies, 2 runs (8 atoms, 4×4×4 k-mesh): 4 s (bands at 16 k-points) and 8 s (bands at 75 k-points) on 4 vCPUs (AMD EPYC).", "Together these used 2.8 vCPU-minutes."]}}